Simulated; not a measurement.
{"formula": "Ca2La2MgTi3O12", "space_group": "P2_1/c", "property": "Bader charges", "method": {"name": "r²SCAN, with Bader's analysis of the density", "program": "our DFT code", "known_error": "In our tests on over 100 crystals, our DFT code's and VASP's mean charges of an element differed by 0.01 e in the median, and by about 0.3 e at most, in perchlorates, where our DFT code's match a calculation with all the electrons."}, "notes": ["Sites are numbered by element in the order of the structure's list, and are given only where an element's atoms differ by 0.05 e or more.", "A Bader charge is not an oxidation state: in a salt it's usually smaller, and in an alloy it also counts how the atoms share the space.", "Our own script averages the atoms' charges, and gives any maximum of the density on a bond between two like atoms of a non-metal or metalloid to those atoms.", "The remaining notes are on the crystal's structure and ground state.", "The gap in r²SCAN is typically 20 to 30% too narrow, by our tests."], "values": {"mean_charges_e": {"Ca": 1.61, "La": 2.13, "Mg": 1.74, "Ti": 2.33, "O": -1.35}, "charges_of_unlike_sites_e": {"O1": -1.49, "O2": -1.36, "O3": -1.32, "O4": -1.32, "O5": -1.31, "O6": -1.33}, "mean_basin_volumes_Å3": {"Ca": 11.5, "La": 17.4, "Mg": 4.2, "Ti": 6.8, "O": 12.6}}, "structure": {"cell": {"a": 15.545, "b": 5.456, "c": 5.51, "beta": 90.12}, "sites": [["Ca", "4e", 0.379, 0.007, 0.5423], ["La", "4e", 0.1189, 0.5097, 0.9731], ["Mg", "2a", 0, 0, 0], ["Ti", "2b", 0.5, 0, 0], ["Ti", "4e", 0.2565, 0.0019, 1.0089], ["O", "4e", 0.0172, 0.7063, 0.2061], ["O", "4e", 0.1357, 0.0672, 0.0083], ["O", "4e", 0.2364, 0.718, 0.2147], ["O", "4e", 0.2768, 0.215, 0.2823], ["O", "4e", 0.3786, 0.5797, 0.4787], ["O", "4e", 0.4799, 0.2124, 0.2876]], "relaxed_in": "r²SCAN", "starting_structure": "a calculated one from the Alexandria database"}, "ground_state": {"method": "r²SCAN", "program": "our DFT code", "energy_above_hull_meV_per_atom": 23, "magnetic_order": "none"}, "notes_on_the_results": {"notes": ["The remaining notes are on the crystal's structure and ground state.", "Another structure of this formula, one from the Materials Project in space group P1, lies 9 meV per atom below the crystal."]}, "run_times": {"this_property": ["Our DFT code, r²SCAN single point with Bader charges (40 atoms, 100 k-points): 26 s on 16 vCPUs (AMD EPYC)."]}}